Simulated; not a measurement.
{"formula": "La2MgTiO6", "space_group": "P2_1/c", "property": "the gap and the moments in a hybrid functional", "method": {"name": "a hybrid functional, starting from the crystal as relaxed in r²SCAN", "program": "dft", "settings": {"hybrid": "r2SCAN0"}, "run_in": "r²SCAN0", "as_run": ["The DFT code calculated the crystal as relaxed in r²SCAN, with no atom moved, in r²SCAN0, which has 25% exact exchange at every range, with the rest of exchange and correlation from r²SCAN."], "in_general": "Bands and any moments are made self-consistent in the hybrid from the ground state's magnetic order, with atoms held and without spin–orbit coupling. The less a crystal screens, the more exact exchange it needs. In our tests against 125 nonmagnetic solids' measured gaps, HSE06 was mostly nearer where PBE0 gave under 5 eV, which averaged 0.5 too wide. PBE0 was nearer above. Beyond 6.5 eV both fell short. The DFT code gives the levels and the moments, and our own scripts find the band edges among them."}, "notes": ["The DFT code calculated the crystal as relaxed in r²SCAN, with no atom moved, in r²SCAN0, which has 25% exact exchange at every range, with the rest of exchange and correlation from r²SCAN."], "values": {"band_gap_by_r²SCAN0_in_eV": 6.02}, "structure": {"cell": {"a": 5.558, "b": 5.588, "c": 9.624, "beta": 125.19}, "sites": [["La", "4e", 0.2562, 0.0323, 0.7495], ["Mg", "2a", 0, 0, 0], ["Ti", "2d", 0.5, 0, 0.5], ["O", "4e", 0.1795, 0.0172, 0.257], ["O", "4e", 0.2632, 0.7084, 0.0403], ["O", "4e", 0.3342, 0.221, 0.042]], "relaxed_in": "r²SCAN", "starting_structure": "a measured one from the Crystallography Open Database"}, "notes_on_the_results": {"notes": ["Band gap (r²SCAN0): 6.02 eV, direct, at Γ. r²SCAN's own gap is 3.68 eV, and direct."]}, "run_times": {"this_calculation": ["r²SCAN0 single point with band energies (20 atoms, 24 k-points, bands at 6 k-points): 4.4 min on 16 vCPUs (Intel Xeon)."]}}